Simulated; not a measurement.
{"material": "amorphous SiO₂/largely crystalline HfO₂ with an oxide layer of 50% Po and 50% Ti", "family": "dipole layers between amorphous silica and largely crystalline hafnia", "design": {"dopant": "Po", "codopant": "Ti", "share": 50}, "added_cations_1e14_per_cm2": {"Po": 3.63, "Ti": 3.63}, "method": "Learned potentials made this structure. NEP89 quenched the two films, and PET-MAD relaxed them, and then, with every mass set to 25 u, melted the middle of the stack at 5000 K, held it at 3200 K for 4.5 ps, cooled it to 1400 K in 9 ps and then to 100 K, and relaxed it. r²SCAN at 500 eV (PAW, Γ point, dipole correction) then relaxed it for up to 12 steps, towards 0.12 eV/Å. Atoms tagged 0 stayed where the potentials put them, and those tagged 2 moved as one body. The undoped stacks' and crystalline oxides' values were calculated beforehand in the DFT code, with the same PAW files. A threshold shift is the vacuum step of a blank, which is the same stack with a layer of HfO₂, less this stack's.", "check_against_measurements": "This method missed its check: for six elements, differences between mean shifts were 0.32 V off, where 0.25 was allowed and predicting no change gives 0.44. That supports a large change's direction, and not its size. The other quantities are unchecked. No measured shift was compared for Po. Measured with Ti alone, in other stacks: about +0.25 V for 1 nm of its oxide (Maeng et al., Applied Physics Letters 96, 082905, 2010).", "limits": "There is no silicon channel, gate metal or fixed charge, and the layer was put at the interface by hand. The potentials have no explicit long-range electrostatics. PET-MAD's energies favour large dipoles more than r²SCAN's do, so it probably exaggerates differences between layers. The slab's free faces can set its gap. The melt's height is fixed by an assumed volume for each oxide, which the added thickness mostly repeats.", "note": "This is one small glass. Its step scatters from glass to glass by 0.6 to 1.2 V, depending on the layer, so only the mean of many is a prediction. A state's shares are as the DFT code divides it among the atoms, and another division would give other shares.", "zero_of_the_shifts": "The blank only adds HfO₂ to HfO₂, which should shift nothing, yet its vacuum step lies 0.26 ± 0.05 V from that of the stack with no layer, for an unknown cause. So the zero of these shifts is unsure by about that much, and those from the blank were mostly more negative than the measured ones.", "threshold_shift_of_all_cells_V": {"mean": -0.823, "standard_error": 0.069, "cells": 125, "mean_from_the_stack_with_no_layer": -0.55}, "r2SCAN": {"vacuum_step_hafnia_less_silica_eV": -2.112, "slab_gap_eV": 2.658, "highest_filled_state_shares": {"Si": 0.01, "O": 0.93, "Hf": 0.04, "Ti": 0.01, "Po": 0.01}, "lowest_empty_state_shares": {"Si": 0.0, "O": 0.2, "Hf": 0.02, "Ti": 0.72, "Po": 0.05}, "threshold_shift_V": 0.486, "largest_force_left_eV_per_angstrom": 0.028, "dopants": {"Po": {"effective_coordination_number": 4.37, "oxygen_bond_angstrom": 2.127, "share_of_its_oxygens_on_Si": 0.28, "share_of_its_oxygens_on_Hf": 0.78}, "Ti": {"effective_coordination_number": 4.65, "oxygen_bond_angstrom": 1.902, "share_of_its_oxygens_on_Si": 0.27, "share_of_its_oxygens_on_Hf": 0.6}}, "Si_O_Si_bridges": 42, "oxygens_on_one_Si": 12, "O_O_bonds": 0}, "structure_from_the_learned_potentials": {"cell_angstrom": [10.5, 10.5, 29.0], "elements": "Si Si O O Si O O Si O Si Si Si O O O O Si Si O O O O Si O O O O O Si O Si O O O O O Si O Si O Si O O O O O O O O O Si O Si Si Si Si O Si O O O O O Si Si O O O O O O Si O O O O O O Hf O O O O O Hf O O Hf O Hf O O Hf O O O Hf Hf O Hf Hf O O Hf O O O O Hf Hf O Hf Hf Hf O O O O Hf O O O O O O O Hf O Hf Hf O O Hf O O O O Hf Hf Hf O Hf O O O O O O O Ti Po O Ti O O Ti O O Ti O Po O O O O Po O Po", "tags": "100111101110010111010010101001011010100111000111111010001110000100111010112212212112222221111121121222211212222121211112221111112122212121211122111111111111111111111111", "positions_angstrom": [[6.229, 2.357, 14.669], [10.06, 7.42, 6.158], [2.42, 7.739, 7.297], [2.839, 0.968, 10.292], [8.779, 3.606, 14.523], [0.819, 3.518, 9.416], [3.626, 7.792, 9.497], [6.4, 3.985, 6.705], [7.944, 9.661, 9.054], [3.415, 0.166, 11.597], [6.19, 0.39, 12.484], [7.18, 6.887, 5.852], [9.618, 8.591, 7.21], [0.597, 8.152, 11.867], [2.889, 2.609, 8.221], [0.767, 9.989, 10.106], [1.188, 4.261, 10.85], [7.563, 3.395, 9.324], [6.654, 5.325, 5.762], [9.952, 0.027, 12.4], [2.307, 5.9, 5.501], [6.117, 7.909, 5.122], [4.199, 7.808, 11.005], [0.992, 3.598, 6.695], [6.158, 3.102, 10.061], [8.722, 7.001, 5.292], [8.088, 6.144, 11.871], [6.251, 1.048, 8.269], [8.091, 9.01, 7.575], [4.08, 4.58, 9.809], [3.432, 8.661, 8.147], [2.408, 3.563, 11.652], [4.022, 0.096, 15.535], [0.709, 1.144, 8.142], [8.28, 3.897, 13.016], [4.889, 4.062, 7.274], [8.843, 4.684, 11.732], [2.571, 5.163, 7.975], [4.986, 8.916, 5.747], [4.996, 6.367, 17.599], [1.761, 0.347, 9.172], [6.559, 6.94, 13.78], [0.806, 8.001, 5.254], [0.138, 6.085, 6.919], [6.625, 2.439, 6.124], [4.315, 9.394, 11.218], [6.766, 0.425, 10.966], [5.644, 4.939, 12.444], [10.394, 4.273, 11.847], [8.482, 4.323, 10.223], [1.543, 6.862, 12.126], [2.778, 10.134, 8.14], [0.684, 9.737, 11.714], [1.266, 2.675, 8.03], [3.678, 4.028, 8.341], [6.469, 0.862, 6.644], [10.235, 7.606, 20.094], [6.514, 6.315, 12.289], [6.808, 1.665, 13.322], [7.447, 4.266, 7.904], [7.717, 10.283, 6.588], [4.834, 8.659, 7.353], [3.55, 8.438, 5.06], [7.315, 0.621, 9.456], [1.484, 5.181, 6.75], [7.299, 7.582, 7.338], [1.403, 5.889, 10.828], [8.309, 1.915, 9.3], [2.088, 10.252, 12.426], [5.354, 0.035, 5.719], [3.15, 7.223, 12.101], [2.321, 7.546, 5.682], [9.616, 2.216, 14.58], [7.671, 2.946, 18.182], [3.629, 4.336, 23.889], [6.075, 7.83, 23.937], [5.692, 9.648, 18.291], [6.394, 6.078, 22.125], [7.511, 0.83, 22.404], [8.371, 8.83, 17.936], [3.674, 6.075, 21.928], [0.69, 8.178, 16.733], [0.414, 9.778, 19.298], [8.928, 9.578, 21.928], [7.512, 4.329, 22.41], [8.882, 7.83, 23.885], [3.628, 0.831, 23.88], [2.263, 7.827, 22.406], [6.07, 0.826, 23.929], [1.197, 7.882, 18.752], [0.643, 9.925, 14.842], [2.842, 2.466, 18.222], [4.072, 9.616, 19.777], [5.241, 1.973, 18.083], [8.876, 0.832, 23.881], [5.108, 7.764, 19.659], [0.236, 6.37, 15.413], [10.176, 6.078, 23.514], [7.718, 7.83, 20.273], [2.263, 4.329, 22.411], [4.928, 9.576, 23.508], [6.393, 2.58, 22.122], [1.148, 9.579, 22.126], [4.005, 2.385, 19.861], [10.376, 6.12, 18.02], [6.073, 4.325, 23.94], [5.068, 0.761, 20.297], [8.922, 2.583, 21.928], [4.925, 6.076, 23.516], [2.26, 0.83, 22.409], [3.673, 2.586, 21.93], [8.884, 6.11, 19.703], [7.514, 7.828, 22.41], [3.929, 6.149, 19.823], [1.144, 6.077, 22.119], [2.52, 0.822, 20.195], [7.296, 3.458, 15.25], [6.447, 8.182, 16.204], [8.9, 2.776, 19.833], [8.88, 4.336, 23.886], [3.676, 9.576, 21.924], [1.143, 2.578, 22.119], [0.092, 2.295, 18.922], [2.619, 7.927, 20.302], [10.186, 4.493, 19.993], [7.719, 4.411, 20.311], [9.048, 9.371, 19.856], [9.614, 4.773, 15.249], [10.175, 9.577, 23.515], [2.438, 9.605, 15.929], [0.825, 7.826, 23.936], [0.819, 0.83, 23.938], [4.925, 2.578, 23.515], [5.022, 4.357, 19.644], [0.823, 4.326, 23.936], [2.507, 4.292, 20.252], [3.632, 7.829, 23.878], [1.34, 0.88, 18.339], [10.174, 2.579, 23.513], [6.183, 4.409, 18.041], [1.088, 6.413, 13.628], [3.924, 1.932, 16.332], [6.399, 9.577, 22.117], [8.922, 6.08, 21.928], [8.469, 10.057, 15.074], [4.672, 4.043, 16.786], [8.17, 0.797, 20.097], [9.071, 7.627, 15.193], [4.592, 0.944, 12.398], [9.593, 9.253, 16.459], [1.188, 4.428, 18.529], [6.536, 9.556, 13.309], [9.829, 0.453, 14.183], [3.217, 7.796, 15.683], [2.7, 9.529, 18.075], [6.398, 7.817, 18.021], [6.166, 1.247, 15.884], [2.437, 6.209, 18.515], [7.312, 8.37, 14.632], [10.108, 0.275, 17.15], [3.93, 5.893, 15.734], [5.681, 7.201, 11.207], [1.999, 1.138, 16.428], [7.401, 6.096, 18.219], [4.671, 2.77, 14.572], [6.922, 0.834, 17.752], [2.003, 5.294, 16.067], [4.584, 3.496, 11.436]]}, "structure_after_r2SCAN": {"cell_angstrom": [10.5, 10.5, 29.0], "elements": "Si Si O O Si O O Si O Si Si Si O O O O Si Si O O O O Si O O O O O Si O Si O O O O O Si O Si O Si O O O O O O O O O Si O Si Si Si Si O Si O O O O O Si Si O O O O O O Si O O O O O O Hf O O O O O Hf O O Hf O Hf O O Hf O O O Hf Hf O Hf Hf O O Hf O O O O Hf Hf O Hf Hf Hf O O O O Hf O O O O O O O Hf O Hf Hf O O Hf O O O O Hf Hf Hf O Hf O O O O O O O Ti Po O Ti O O Ti O O Ti O Po O O O O Po O Po", "tags": "100111101110010111010010101001011010100111000111111010001110000100111010112212212112222221111121121222211212222121211112221111112122212121211122111111111111111111111111", "positions_angstrom": [[6.124, 2.389, 14.538], [10.06, 7.42, 6.158], [2.42, 7.739, 7.297], [2.735, 0.992, 10.286], [8.673, 3.63, 14.373], [0.839, 3.503, 9.44], [3.585, 7.78, 9.491], [6.4, 3.985, 6.705], [7.946, 9.656, 9.06], [3.309, 0.172, 11.567], [6.068, 0.386, 12.404], [7.18, 6.887, 5.852], [9.618, 8.591, 7.21], [0.492, 8.132, 11.848], [2.889, 2.609, 8.221], [0.765, 9.887, 10.029], [1.187, 4.258, 10.871], [7.619, 3.406, 9.311], [6.654, 5.325, 5.762], [9.834, 0.044, 12.207], [2.307, 5.9, 5.501], [6.117, 7.909, 5.122], [4.133, 7.823, 10.999], [0.992, 3.598, 6.695], [6.274, 3.19, 10.16], [8.722, 7.001, 5.292], [7.991, 6.106, 11.768], [6.251, 1.048, 8.269], [8.091, 9.01, 7.575], [4.104, 4.555, 9.8], [3.432, 8.661, 8.147], [2.42, 3.587, 11.677], [3.858, 0.208, 15.329], [0.709, 1.144, 8.142], [8.18, 3.858, 12.852], [4.889, 4.062, 7.274], [8.833, 4.692, 11.639], [2.571, 5.163, 7.975], [4.986, 8.916, 5.747], [4.754, 6.448, 17.488], [1.728, 0.32, 9.143], [6.511, 6.913, 13.727], [0.806, 8.001, 5.254], [0.138, 6.085, 6.919], [6.625, 2.439, 6.124], [4.228, 9.417, 11.19], [6.676, 0.424, 10.91], [5.49, 4.977, 12.437], [10.385, 4.306, 11.876], [8.637, 4.341, 10.101], [1.482, 6.874, 12.122], [2.778, 10.134, 8.14], [0.596, 9.706, 11.633], [1.266, 2.675, 8.03], [3.678, 4.028, 8.341], [6.469, 0.862, 6.644], [10.026, 7.718, 19.865], [6.435, 6.291, 12.233], [6.728, 1.646, 13.23], [7.447, 4.266, 7.904], [7.717, 10.283, 6.588], [4.834, 8.659, 7.353], [3.55, 8.438, 5.06], [7.317, 0.619, 9.438], [1.484, 5.181, 6.75], [7.299, 7.582, 7.338], [1.397, 5.889, 10.83], [8.324, 1.901, 9.301], [1.983, 10.235, 12.391], [5.354, 0.035, 5.719], [3.084, 7.271, 12.116], [2.321, 7.546, 5.682], [9.537, 2.258, 14.445], [7.486, 3.016, 17.984], [3.414, 4.452, 23.666], [5.859, 7.946, 23.713], [5.457, 9.736, 18.097], [6.179, 6.194, 21.901], [7.296, 0.946, 22.181], [8.149, 9.01, 17.743], [3.458, 6.191, 21.705], [0.537, 8.322, 16.552], [0.218, 9.903, 19.116], [8.712, 9.694, 21.704], [7.296, 4.445, 22.187], [8.666, 7.946, 23.662], [3.413, 0.947, 23.656], [2.047, 7.943, 22.183], [5.854, 0.942, 23.706], [1.007, 8.004, 18.556], [0.426, 10.008, 14.666], [2.611, 2.647, 17.993], [3.866, 9.726, 19.572], [5.021, 2.094, 17.901], [8.66, 0.948, 23.658], [4.904, 7.87, 19.521], [0.04, 6.44, 15.373], [9.96, 6.194, 23.29], [7.506, 7.939, 20.019], [2.047, 4.445, 22.187], [4.712, 9.692, 23.285], [6.178, 2.696, 21.899], [0.932, 9.695, 21.903], [3.787, 2.515, 19.646], [10.16, 6.22, 17.729], [5.858, 4.441, 23.717], [4.864, 0.881, 20.078], [8.706, 2.699, 21.705], [4.71, 6.193, 23.293], [2.044, 0.946, 22.186], [3.457, 2.702, 21.706], [8.701, 6.214, 19.457], [7.299, 7.944, 22.187], [3.727, 6.246, 19.602], [0.928, 6.194, 21.896], [2.314, 0.952, 19.963], [7.197, 3.484, 15.099], [6.233, 8.225, 16.085], [8.718, 2.906, 19.616], [8.664, 4.452, 23.663], [3.46, 9.692, 21.7], [0.927, 2.695, 21.896], [-0.086, 2.434, 18.697], [2.417, 8.062, 20.087], [9.992, 4.621, 19.759], [7.51, 4.525, 20.077], [8.855, 9.489, 19.641], [9.48, 4.82, 15.087], [9.959, 9.693, 23.292], [2.268, 9.708, 15.708], [0.609, 7.942, 23.713], [0.603, 0.946, 23.714], [4.709, 2.694, 23.292], [4.814, 4.45, 19.443], [0.607, 4.442, 23.713], [2.302, 4.381, 20.04], [3.416, 7.945, 23.655], [1.137, 0.988, 18.121], [9.958, 2.695, 23.29], [6.011, 4.494, 17.861], [1.027, 6.455, 13.627], [3.754, 2.045, 16.118], [6.183, 9.693, 21.893], [8.706, 6.196, 21.704], [8.283, 10.126, 14.912], [4.563, 4.146, 16.548], [7.964, 0.915, 19.866], [8.907, 7.702, 15.095], [4.486, 0.966, 12.348], [9.423, 9.377, 16.28], [1.021, 4.49, 18.307], [6.35, 9.536, 13.219], [9.627, 0.506, 13.971], [3.085, 7.91, 15.543], [2.499, 9.648, 17.869], [6.18, 7.904, 17.903], [6.011, 1.313, 15.766], [2.192, 6.306, 18.359], [7.146, 8.405, 14.539], [9.905, 0.408, 16.975], [3.739, 6.009, 15.578], [5.616, 7.225, 11.185], [1.824, 1.23, 16.224], [7.204, 6.19, 17.999], [4.577, 2.832, 14.37], [6.684, 0.917, 17.656], [1.863, 5.366, 15.982], [4.583, 3.474, 11.412]]}, "run_times": ["melt and quench of 2 cells with the learned potential PET-MAD, 64 runs (168 atoms): 2,137 to 4,847 s each on 4 vCPUs (AMD EPYC, Intel Xeon).", "r²SCAN relaxation, 127 runs (168 atoms): 443 to 2,405 s each on 16 vCPUs (AMD EPYC, Intel Xeon).", "HSE06 single point, 4 runs (168 atoms): 873 to 1,854 s each on 16 vCPUs (AMD EPYC, Intel Xeon)."]}